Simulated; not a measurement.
{"formula": "Hf6GaAs2", "space_group": "P-62m", "property": "orbital make-up of the electronic states", "method": {"name": "r²SCAN, with Löwdin's projections of the states", "program": "our DFT code", "known_error": "In our tests on 61 crystals, our DFT code and VASP agreed within 0.05 eV on a centre and 1 point on a share nine times in ten, but another choice of orbitals often changes a share by 10 to 60% of itself, and typically moves a centre by 0.1 eV, or by 0.3 for an early metal's d and 0.7 for a metal's p."}, "notes": ["Our DFT code projects the states on free atoms' orbitals, made orthogonal by Löwdin's method, and our own script averages over energy, so counts and shares are approximate.", "A shell's centre is the mean energy of the middle 80% of its filled states, over all its element's atoms, and its marks are the means around their 10% and 90% points. Its count includes its share of the bonds, so a formally empty shell has one too.", "Energies are from the Fermi level, and states are counted down to −17 eV. A shell may have gaps between its marks, so its centre is a mean and needn't be a level. Weight in a distant band can pull a mark far out, and the centre too.", "Densities of states are of both spins, and are converged to about 5%, except beside narrow peaks and in dips. Those at the Fermi level are averaged over about 0.1 eV, so beside a steep edge they take in its tail.", "The rest of the states lies in shells that aren't named, such as most elements' outer s, or in no orbital, as between the atoms. Most metals' empty p shells aren't projected on, so their neighbours' counts and shares take in part of that weight.", "These states are calculated without spin–orbit coupling, which would split Hf 5d."], "values": {"filled_shells": {"Hf 5d": {"electrons_per_atom": 3.1, "centre_eV": -2.07, "lower_mark_eV": -6.2, "upper_mark_eV": -0.5}, "Ga 4s": {"electrons_per_atom": 1.0, "centre_eV": -7.31, "lower_mark_eV": -8.3, "upper_mark_eV": -3.6}, "Ga 4p": {"electrons_per_atom": 2.5, "centre_eV": -2.7, "lower_mark_eV": -5.3, "upper_mark_eV": -1.1}, "As 4s": {"electrons_per_atom": 1.5, "centre_eV": -12.18, "lower_mark_eV": -12.7, "upper_mark_eV": -9.8}, "As 4p": {"electrons_per_atom": 3.7, "centre_eV": -4.32, "lower_mark_eV": -5.9, "upper_mark_eV": -2.3}}, "states_at_the_fermi_level_per_eV_per_atom": 0.23, "mean_states_per_eV_per_atom_in_ranges_from_the_fermi_level": {"−1.5 to 0 eV": 0.89, "−0.3 to 0 eV": 0.32, "0 to 0.3 eV": 0.27, "0 to 1.5 eV": 0.63}, "shares_at_the_fermi_level_percent": {"Hf 5d": 91, "As 4p": 3, "Ga 4p": 2, "the rest": 4}, "states_at_the_fermi_level_per_eV_per_atom_of_its_element": {"Hf 5d": 0.32, "Ga 4s": 0.006, "Ga 4p": 0.036, "As 4s": 0.002, "As 4p": 0.03}}, "structure": {"cell": {"a": 7.264, "c": 3.793}, "sites": [["Hf", "3f", 0.4088, 0, 0], ["Hf", "3g", 0.7476, 0, 0.5], ["Ga", "1a", 0, 0, 0], ["As", "2d", "1/3", "2/3", 0.5]], "relaxed_in": "r²SCAN", "starting_structure": "a calculated one from the Alexandria database"}, "ground_state": {"method": "r²SCAN", "program": "our DFT code", "energy_above_hull_meV_per_atom": 41, "magnetic_order": "none"}, "notes_on_the_results": {"notes": ["Within 1.5 eV of the Fermi level the density of states, per eV and atom and averaged over about 0.1 eV, is highest (1.54) at −0.95 eV. It stays above half of that from −1.58 to −0.58 eV, which reaches beyond those 1.5 eV. Within 1.5 eV of the Fermi level it is lowest (0.23) at the Fermi level."]}, "run_times": {"this_property": ["Our DFT code, r²SCAN single point with density of states (9 atoms, 324 k-points, 2,057-point k-mesh for the density of states): 34 s on 16 vCPUs (AMD EPYC)."]}}